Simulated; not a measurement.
{"material": "amorphous Hf₈₂La₁₈ oxynitride with 32% N", "family": "amorphous high-κ oxides", "design": {"base": "Hf", "second": "La", "second_percent": 18, "third": null, "third_percent": 0, "fourth": null, "fourth_percent": 0, "nitrogen": 32}, "nominal_atomic_percent": {"Hf": 30.98, "La": 6.8, "N": 19.91, "O": 42.31}, "method": "The learned potential PET-MAD-S 1.6 cooled 6 melts of about 100 atoms (starting temperature 4300 to 4500 K) at 95 to 300 K/ps, with its pressure corrected to DFT's, to 45% of their starting temperature, and then to 300 K in a few ps. r²SCAN+rVV10 then relaxed each glass's atoms and volume at 0 K. Springs kept the hot anions from pairing. So fast a quench leaves more disorder than a real glass has, and the composition may really crystallise or unmix. VASP then calculated the cells in r²SCAN+rVV10 at one k-point, without spin. A cell counts as relaxed if no force is over 0.15 eV/Å. A learned potential proposes how the ions follow a strain or a field, and directions in which it slides are pinned. That can leave one cell's modulus a fifth too high. The moduli are Voigt's averages, an upper bound. Neighbours are counted within 1.32 times the cation's usual distance to its three nearest anions, and their means are over the cations. The mean bond length averages each kind of bond's median. The formation energy is from the elements' crystals and molecules, whose runs had their own cutoff and k-meshes, with no correction. The electrons' responses are plain r²SCAN's. The spectrum is of independent electrons on a finer mesh, with the empty bands raised by HSE06's shift. Tauc's line is fitted where α is 30,000 to 200,000 per cm, and no gap is given where it ends well below the cells' lowest transitions. The index is at 633 nm, from ε∞ in a finite field, with that spectrum's dispersion.", "check_against_measurements": {"summary": "Against measurements on dense films and bulk glasses of oxides and oxynitrides, this method's mean error, and its root-mean-square error in a change, were: density 1% low and 5% (45 cases); Young's modulus 18% low and 21% (29 cases); index 1% high and 3% (34 cases); dielectric constant κ 3% low and 37% (76 cases); Tauc gap 13% low and 23% (31 cases, and 1 with no value). Over amorphous materials of all sorts, they were 1% high and 2% for 50 bond lengths, and 1% high and 13% for 53 coordination numbers. No formation energy or thermal conductivity was compared.", "properties": {"density": {"bar": "met", "least_change_taken_as_resolved": "12%"}, "Young's modulus": {"bar": "missed, with an error in a change of 21% (23% among films), against a bar of 11% and 64% for predicting no change", "least_change_taken_as_resolved": "26%"}, "refractive index": {"bar": "missed, with an error in a change of 4.1% among films, against a bar of 3.5% and 19% for predicting no change", "least_change_taken_as_resolved": "7%"}, "dielectric constant κ": {"bar": "missed, with an error in a change of 37% (45% among films), against a bar of 15% and 90% for predicting no change", "least_change_taken_as_resolved": "57%"}, "Tauc gap": {"bar": "missed, with an error in a change of 23%, against a bar of 9% and 39% for predicting no change", "least_change_taken_as_resolved": "26%"}, "mean bond length": {"bar": "missed, with an error in a change of 2.7% among films, against a bar of 2% and 22% for predicting no change", "least_change_taken_as_resolved": "4%"}, "mean coordination number": {"bar": "missed, with an error in a change of 13% (15% among films), against a bar of 10% and 69% for predicting no change", "least_change_taken_as_resolved": "17%"}}}, "density_g_per_cm3": {"mean": 9.17, "standard_error": 0.093, "cells": 6}, "youngs_modulus_gpa": {"mean": 146.583, "standard_error": 6.424, "cells": 6}, "refractive_index": {"mean": 2.337, "standard_error": 0.018, "cells": 4}, "static_dielectric_constant": {"mean": 23.709, "standard_error": 1.175, "cells": 4}, "tauc_gap_ev": {"mean": 3.418, "standard_error": 0.068, "cells": 4}, "mean_coordination": {"mean": 6.088, "standard_error": 0.063, "cells": 6}, "mean_bond_length_angstrom": {"mean": 2.208, "standard_error": 0.003, "cells": 6}, "formation_energy_ev_per_atom": {"mean": -3.07, "standard_error": 0.008, "cells": 6}, "reuss_lower_bound_on_youngs_modulus_gpa": 138.097, "neighbours": {"Hf": {"N": {"number": 2.249, "median_distance_angstrom": 2.136}, "O": {"number": 3.622, "median_distance_angstrom": 2.107}}, "La": {"N": {"number": 1.512, "median_distance_angstrom": 2.565}, "O": {"number": 5.561, "median_distance_angstrom": 2.539}}, "N": {"Hf": {"number": 3.496, "median_distance_angstrom": 2.136}, "La": {"number": 0.521, "median_distance_angstrom": 2.565}}, "O": {"Hf": {"number": 2.648, "median_distance_angstrom": 2.107}, "La": {"number": 0.901, "median_distance_angstrom": 2.539}}}, "spectrum": {"note": "Near and below the gap it includes the defect states that so fast a quench leaves.", "photon_energy_ev": [2.4, 2.9, 3.4, 3.9, 4.4, 4.9, 5.4, 5.9, 6.4], "epsilon_2": [0.0, 0.0, 0.006, 0.392, 1.238, 2.527, 3.628, 4.281, 4.763]}, "notes_on_the_results": {"remarks": ["1 of the 6 melts showed Bragg peaks at first, and ended amorphous only when cooled again, faster.", "HSE06's highest filled and lowest empty levels at Γ, which may be a defect's, lie 3.67, 3.39, 3.50, 3.73 eV apart in the cells. It puts the six levels on each side of the gap 0.83 eV further apart, on average, than r²SCAN does.", "Tauc's line is fitted to the cells' mean r²SCAN spectrum of independent electrons, raised by that much, where α is 30,000 to 200,000 cm⁻¹. α first reaches 10,000 cm⁻¹ at 3.70 eV and 100,000 cm⁻¹ at 4.40 eV.", "The cells' own indices are 2.310, 2.317, 2.388, 2.332, and those cells' mean density is 9.189 g/cm³."]}, "run_times": ["melt and quench on the learned potential PET-MAD-S 1.6 (with VASP's single points, to correct its pressure), 6 runs (95 to 103 atoms): 4,774 to 10,873 s each on 4 vCPUs (AMD EPYC).", "r²SCAN+rVV10 relaxation in VASP, 6 runs (95 to 103 atoms): 472 to 3,443 s each on 16 vCPUs (AMD EPYC).", "r²SCAN response to a field in VASP, 4 runs (95 to 103 atoms): 1,804 to 2,807 s each on 16 vCPUs (AMD EPYC).", "r²SCAN+rVV10 force constants in VASP, 4 runs (95 to 103 atoms): 1,142 to 1,555 s each on 16 vCPUs (AMD EPYC).", "r²SCAN+rVV10 elastic constants in VASP, 6 runs (95 to 103 atoms): 1,685 to 6,091 s each on 16 vCPUs (AMD EPYC, Intel Xeon).", "HSE06 levels in VASP, 4 runs (95 to 103 atoms): 239 to 524 s each on 16 vCPUs (AMD EPYC).", "r²SCAN optical spectrum in VASP, 4 runs (95 to 103 atoms): 1,038 to 1,326 s each on 16 vCPUs (AMD EPYC)."]}